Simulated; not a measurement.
{"formula": "Y3Mn2Sb3O14", "space_group": "R-3m", "property": "lattice thermal conductivity", "of": {"temperature_K": 300}, "method": {"name": "harmonic phonons by finite displacements in r²SCAN+U", "program": "Our DFT code for the forces and phonopy 4.13 for the interpolation, with our own scripts for the force constants and sums", "known_error": "In our tests of r²SCAN, 11 of 136 crystals with a measured structure had an imaginary mode, and in 7 crystals whose lowest mode was at 20i to 73i cm⁻¹, VASP's lay within 9 cm⁻¹ of it."}, "notes": ["The values leave out spin–orbit coupling.", "The remaining notes are on the crystal's structure and ground state.", "In our tests on oxides of divalent Mn or Ni, the gap in r²SCAN with a U was mostly too narrow, by up to 1.8 eV.", "r²SCAN+U can choose the wrong magnetic order, or give one to a crystal that really has none."], "caution": "Some of these results are doubtful; see the notes after them.", "values": {"conductivity_W_per_m_K": null}, "structure": {"cell": {"a": 7.39, "c": 17.309}, "sites": [["Y", "9d", 0.5, 0, 0.5], ["Mn", "3a", 0, 0, 0], ["Mn", "3b", 0, 0, 0.5], ["Sb", "9e", 0.5, 0, 0], ["O", "6c", 0, 0, 0.1185], ["O", "18h", 0.1343, 0.8657, 0.6863], ["O", "18h", 0.1521, 0.8479, 0.4449]], "relaxed_in": "r²SCAN+U (U = 1.7 eV on Mn)", "starting_structure": "a calculated one from the Materials Project"}, "ground_state": {"method": "r²SCAN+U", "program": "our DFT code", "energy_above_hull_meV_per_atom": 0, "magnetic_order": "ferrimagnetic", "kind_of_order_is_decided_in_this_method": false}, "notes_on_the_results": {"notes": ["No conductivity was calculated, since the Boltzmann equation needs every phonon to be real.", "There are imaginary modes at 2 of the 4 wavevectors that were calculated. The lowest calculated mode is 24i cm⁻¹ at Γ. It has 74% of its kinetic energy on Mn and 15% on Y, and moves the atoms mostly perpendicular to c. Mn moves furthest. So the crystal would probably distort at 0 K, unless zero-point motion prevents it. Heat can make such a structure stable, which harmonic phonons can't show.", "The remaining notes are on the crystal's structure and ground state.", "The magnetic order is undecided, since the lowest states are too close to rank with confidence."]}, "run_times": {"this_property": ["Our DFT code, r²SCAN+U single point, 71 runs (spin-polarised): from 17 s (22 atoms, 128 k-points) to 1.9 min (44 atoms, 64 k-points) on 16 vCPUs, summing to 79 min.", "Our DFT code, PBEsol+U single point, 2 runs (22 atoms, spin-polarised): 14 s (50 k-points) and 28 s (175 k-points) on 4 vCPUs (AMD EPYC).", "Our DFT code, PBEsol+U relaxation (22 atoms, 50 k-points, spin-polarised, 6 steps): 11 s on 16 vCPUs (AMD EPYC).", "Our DFT code, PBEsol+U single point with band energies, 2 runs (22 atoms, 175 k-points, spin-polarised): 12 s (bands at 4 k-points) and 15 s (bands at 33 k-points) on 16 vCPUs (AMD EPYC).", "Our DFT code, PBEsol+U DFPT permittivity and Born charges with their ground state (22 atoms, 108 k-points, further k-points of its own for the field's response, spin-polarised): 80 s on 16 vCPUs (AMD EPYC).", "phonopy, phonon spectrum and thermal properties from given force constants (22 atoms): 4 s on 4 vCPUs (AMD EPYC).", "phonopy, phonon density of states from given force constants (22 atoms): 3 s on 4 vCPUs (AMD EPYC).", "Together these used 22 vCPU-hours."]}}